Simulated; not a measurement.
{"formula": "Ag2Zr(SeO3)2F2", "space_group": "Cmce", "property": "point defect", "of": {"defect": "Zr on Ag's site", "site": ["Ag", "8d", 0.2204, 0, 0]}, "method": {"name": "r²SCAN supercell at one k-point, searched from several starting structures in PBEsol, corrected for its size, and set against HSE06's band edges", "program": "VASP 6.6.1, with our DFT code for the band edges and the permittivity, and pydefect 0.10.1 for the correction"}, "notes": ["Where Zr has a partly filled d or f shell, its levels are less sure, since r²SCAN misplaces such a shell.", "The remaining notes are on the crystal's structure and ground state.", "r²SCAN puts Cu's and Ag's filled d levels too high, so such a compound's gap is typically 0.8 to 1.5 eV too narrow, and can close."], "caution": "Some of these results are doubtful; see the notes after them.", "structure": {"cell": {"a": 7.404, "b": 31.432, "c": 6.29}, "sites": [["Ag", "8d", 0.2204, 0, 0], ["Ag", "8e", 0.25, 0.2328, 0.25], ["Zr", "8e", 0.25, 0.1193, 0.25], ["Se", "8f", 0, 0.0756, 0.6623], ["Se", "8f", 0, 0.182, 0.8721], ["O", "8f", 0, 0.0243, 0.7364], ["O", "8f", 0, 0.2353, 0.9161], ["O", "16g", 0.183, 0.0741, 0.491], ["O", "16g", 0.1823, 0.1685, 0.0259], ["F", "8f", 0, 0.0933, 0.1215], ["F", "8f", 0, 0.1453, 0.3869]], "relaxed_in": "r²SCAN", "starting_structure": "a measured one from the Crystallography Open Database"}, "values": {"host_band_gap_eV": 3.75, "stable_charges": [3, 2, 1, 0], "further_charges_may_be_stable": true, "transition_levels": [{"charges": "+3/+2", "above_valence_band_eV": 1.35, "below_conduction_band_eV": 2.41}, {"charges": "+2/+1", "above_valence_band_eV": 1.44, "below_conduction_band_eV": 2.32}, {"charges": "+1/0", "above_valence_band_eV": null, "below_conduction_band_eV": null}], "formation_energy_with_fermi_level_at_valence_band_top_eV": {"+3": -1.0, "+2": 0.34, "+1": 1.78, "0": null}, "formation_energy_with_fermi_level_in_mid_gap_eV": 3.66, "growth_for_these_energies": {"chemical_potentials_from_elements_at_0_K_eV": {"Zr": -9.11, "Ag": -0.04}, "in_equilibrium_with": ["solid ZrF₄ from the Materials Project", "solid Zr(SeO₃)₂ (structure by analogy)", "solid Ag₂Se from the Materials Project", "solid ZrO₂ from the Materials Project"]}, "opposite_growth": {"chemical_potentials_from_elements_at_0_K_eV": {"Zr": -9.65, "Ag": -0.18}, "in_equilibrium_with": ["solid ZrF₄ from the Materials Project", "solid Zr(SeO₃)₂ (structure by analogy)", "solid Ag₂Se from the Materials Project", "solid AgSe₂ (structure by analogy)"], "adds_to_formation_energy_eV": 0.4}, "unpaired_electrons": {"+3": 0, "+2": 1, "+1": 0}, "capture_of_a_carrier": {"charge_before": 2, "captures": "electron", "zero_phonon_line_eV": 2.32, "relaxation_energy_eV": 1.12, "mean_phonon_energy_meV": 58, "huang_rhys_factor": null, "classical_barrier_to_nonradiative_capture_eV": 0.32, "emission_peak_if_radiative_eV": 1.19, "emission_width_at_300_K_eV": 0.67}}, "ground_state": {"method": "r²SCAN", "program": "our DFT code", "energy_above_hull_meV_per_atom": 0, "magnetic_order": "none"}, "notes_on_the_results": {"notes": ["Charges from +3 to +1 were calculated, in a supercell of 104 atoms whose images lie 9.7 Å apart. There, at one mean-value k-point, away from Γ, VASP relaxed 13 defect structures with PBEsol, and then, with r²SCAN, the best at each charge that the defect held. A relaxation stops, often at its first step in the second functional, once it is predicted to gain under 4 meV more in the first or 8 meV in the second, and that gain is counted. One that runs out of steps may have up to 50 meV left. The size correction (after Kumagai and Oba) uses a static permittivity of 8.8 to 10.7 by axis. Of two sites it is on the one that is lowest at a charge of +3, by 0.61 eV in PBEsol. Its other charges were started only there, and on another site its levels may differ.", "Aligned by the mean electrostatic potential, HSE06's valence-band top lies 0.83 eV below r²SCAN's, and its conduction-band bottom 0.44 eV above r²SCAN's, whose gap is 2.48 eV with the supercell's settings. Unless it is said below, a deep level stays put while those edges move, so its depth changes by that edge's shift.", "The level (+1/0) isn't settled: at a charge of 0, its electron might trap itself in so polar a crystal, and no distortion that would trap it was calculated. It isn't known whether the defect can turn negative.", "At a charge of +3, it has 6 O at 2.07 to 2.23 Å, where Ag had 6 O at 2.44 to 2.66 Å. At a charge of +2, with one unpaired electron and 58% of the atoms' spin on one Se, it has 6 O at 1.88 to 2.35 Å, where Ag had 6 O at 2.44 to 2.66 Å, and one O atom has moved 1.0 Å off its site. At a charge of +1, it has 6 O at 1.86 to 2.42 Å, where Ag had 6 O at 2.44 to 2.66 Å, and lies 0.3 Å off the site, and one O atom has moved 1.1 Å off its site.", "By these energies the crystal can't form from F₂ and O₂ at 1000 K and 1 bar (−1.09 eV for F and −1.10 eV for O), so the growth that needs the least of those gases is taken, whether or not it is the best.", "At a charge of +2 the defect can capture an electron from the conduction-band bottom, which frees 2.32 eV. The atoms then move, by 7.0 amu^½ Å in mass-weighted distance, and give 1.12 eV to phonons, so the emission peaks at 1.19 eV. Of that relaxation, 0.23 eV is the correction for the cell's size, mostly for the ions' polarisation beyond it. The motion and its forces are only those within the cell. By the forces that set off that motion, the phonons' mean energy is 58 meV, and so the Huang–Rhys factor is 19. That makes the band 0.60 eV wide at half its height in the cold, and 0.67 eV at 300 K. The two states' parabolas cross 0.32 eV up, which is the classical barrier to capture without light. Any error in HSE06's gap passes into these energies. Stiff modes rule the phonons' mean energy, and far softer ones the atoms' motion, so that Huang–Rhys factor can't be trusted. This isn't the light of a transition within Zr's own d or f shells, which wasn't calculated. The electron is taken from its band's edge, though by this method it first traps itself in this crystal, by perhaps 0.20 eV, which would lower the zero-phonon line by as much. In our tests in GaN, this method's emission peaks were 0.15 to 0.9 eV too low.", "These further numbers aren't settled. With a calculated band mass of 0.89 free-electron masses, a hydrogen-like model would bind the electron at a charge of 0 by roughly 0.12 eV.", "These numbers aren't settled, and are only for information. With the Fermi level at the valence-band top, the formation energy came out at 5.41 eV or less at a charge of 0. A bound isn't a run's energy, but that of the next charge with a weakly bound carrier added.", "With the Fermi level less than 0.33 eV above the valence-band top its energy is below zero, so it would form until it had pushed the Fermi level back.", "The charge +2 is stable by only 0.05 eV, which is within this method's error, so it may not be stable at all. Each charge's spin was chosen at a k-point that splits degenerate levels, and in PBEsol unless another came close there, so a higher one may be the true one. Only the nearest neighbours are listed, so longer bonds may be left out. HSE06 often makes so wide a gap too narrow, by a few tenths of an eV or, in the widest, by over 2 eV, so levels may lie further from one edge or both than is given, and one just inside the true gap may be missed. The edges' error also passes into the formation energies of charged states, and of those with a shallow or localised carrier."], "on_the_method": {"known_error": "This sort of defect wasn't checked systematically, but donors' levels deeper than 0.1 eV were 0.4 eV from measured ones on average, and anion vacancies' 0.6 eV; formation energies were 0.5 eV off for Schottky and Frenkel pairs, nearly all in halides, and a like calculation of neutral oxygen vacancies was 0.8 eV off."}}, "run_times": {"this_property": ["Our DFT code, r²SCAN single point (52 atoms, 12 k-points): 22 s on 4 vCPUs (AMD EPYC).", "Our DFT code, HSE06 single point (52 atoms, 12 k-points): 2.9 min on 32 vCPUs (AMD EPYC).", "Our DFT code, r²SCAN single point with band energies (52 atoms, 32 k-points, bands at 4 k-points): 14 s on 16 vCPUs (AMD EPYC).", "Our DFT code, r²SCAN DFPT Γ-point phonons, permittivity and Born charges with their ground state (52 atoms, 32 k-points, further k-points of its own for the field's response): 7.3 min on 16 vCPUs (AMD EPYC).", "pydefect, finite-size charge corrections, 18 runs: 2 to 3 s each on 4 vCPUs (AMD EPYC), summing to 42 s.", "Its runs, timed or not, include those on the perfect crystal, and any on an element, but not those behind its hull of competing phases."]}}